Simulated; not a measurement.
{"formula": "CrCo2Rh", "space_group": "I-4m2", "property": "magnetic ground state among collinear orders", "method": {"name": "r²SCAN", "program": "dft", "known_error": "On metals of V to Ni other than oxides and halides in our tests, it told rightly whether a magnet has a net moment or is an antiferromagnet in 82 of 96, made strong magnets' net moments 14% too large on average, and gave moments to 13 of 22 that have no magnetic order. Its competing phases and elements may have used any of our builds. Put on one zero, their energies agreed within 0.13 meV per atom in nine of ten, but about one magnetic run in fifty ended in another state."}, "notes": ["The moments are spins alone, and a site's is that within a sphere whose radius is about 0.4 of its atom's shortest bond.", "A label such as Co1 counts that element's sites, in the structure's order.", "Moments that are too large can reverse the polarisation's sign, as they do in iron.", "r²SCAN puts the magnetic metals Cr, Fe and Co too low in energy beside many of their compounds, so one that has been made can seem unstable, most of all where that element is among its competing phases.", "In our tests r²SCAN made most magnetic metals' net moments too large, a few by over half. A weak moment can be several times too large, and even a large one may not be real."], "caution": "Some of these results are doubtful; see the notes after them.", "structure": {"cell": {"a": 3.694, "c": 7.178}, "sites": [["Cr", "2a", 0, 0, 0], ["Co", "2b", 0, 0, 0.5], ["Co", "2c", 0, 0.5, 0.25], ["Rh", "2d", 0, 0.5, 0.75]], "relaxed_in": "r²SCAN", "starting_structure": "a calculated one from the Alexandria database"}, "values": {"magnetic_order": "ferrimagnetic", "kind_of_order_is_decided_in_this_method": true, "net_moment_μB_per_formula_unit": 0.99, "magnetisation_T": 0.24, "site_moments_μB": {"Cr": -2.81, "Co1": 1.92, "Co2": 1.81, "Rh": 0.53}, "spin_polarisation_at_fermi_level_percent": -57, "list_of_orders": [{"order": "the ground state's order (spins opposed in all of the Co2–Cr pairs at 2.58 Å, none of the Co1–Co2 pairs at 2.58 Å and all of the Co1–Cr pairs at 2.61 Å)", "energy_meV_per_magnetic_atom": -175}, {"order": "parallel spins (1.8 μB on Cr)", "energy_meV_per_magnetic_atom": 0}, {"order": "spins opposed in half of the Co2–Cr pairs at 2.58 Å, half of the Co1–Co2 pairs at 2.58 Å and none of the Co1–Cr pairs at 2.61 Å", "energy_meV_per_magnetic_atom": 1.8}]}, "ground_state": {"method": "r²SCAN", "program": "dft", "energy_above_hull_meV_per_atom": 124}, "notes_on_the_results": {"notes": ["By their coarse meshes of k-points, the list's energies can be several meV off.", "The polarisation is averaged over about 0.1 eV, and is negative since it favours the minority spin.", "Spins are opposed in all of the Co2–Cr pairs at 2.58 Å and in all of the Co1–Cr pairs at 2.61 Å.", "This is the lowest state found from 25 collinear starts. The list's distances and energies, per Cr or Co atom, are from rougher runs with fewer k-points, on one structure close to the final one. With the two compared states relaxed and with the full k-points, this state lies 157 meV per Cr or Co atom below parallel spins. The list leaves out further states, from +18.4 up."]}}